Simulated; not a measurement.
{"material": "Hf0.5Zr0.5O2 with Ca on 6.25% of the cation sites and compensating vacancies on 3.12% of the O sites, as a (001) film at +2% biaxial strain", "series": ["Hf0.5Zr0.5O2 with n Ca on cation sites and n anion vacancies, in a cell of 32 formula units, as a (001) film at +2% strain: the number n changes", "Hf0.5Zr0.5O2 with 2 X on cation sites and 2 anion vacancies, in a cell of 32 formula units, as a (001) film at +2% strain: the element X changes", "Hf0.5Zr0.5O2 with 2 Ca on cation sites and 2 anion vacancies, in a cell of 32 formula units, as a (001) film: the strain changes", "Fluorite oxides with 2 Ca on cation sites and 2 anion vacancies, in a cell of 32 formula units, as a (001) film at +2% strain: the host changes"], "method": "Plane-wave PAW DFT in our DFT code, with static nuclei, in a neutral periodic cell of 32 formula units, Hf15Zr15Ca2O62. Structures were searched with the learned potential PET-MAD, which also proposed the steps, and relaxed on r²SCAN+rVV10's forces at the k-point (¼, ¼, ¼). Values in r²SCAN, PBEsol and LDA are each relaxed again in that functional, on its own lattice, and HSE06's are single points on the r²SCAN+rVV10 structures. Energies, gaps and charges are taken on four k-points that include Γ, after a search for lower electronic states, which also tries spin in the main method, and in the others if the gap is narrow. A gap is between the last filled and the first empty level there, a defect's included. The smooth cutoff is centred at 570 eV, or 510 eV in HSE06. The film is a bulk cell with no surfaces, whose plane is held at this strain from the same composition's stress-free polar phase (positive is tensile). It can stretch and shear out of that plane. The polar phase's long axis is a, its polar and spacer layers alternate along b, and its polar axis is c. Space groups are those of the pure oxides. The starting state was tested for a plateau by relaxing its atoms further, towards 0.001 eV/Å, and then its cell if they moved, and any fall of over 0.5 meV per formula unit was kept. The reversed states and any minimum on a route weren't tested so. The cations are in one fixed quasi-random arrangement. Coordinations are Hoppe's effective ones, with their weighted bond lengths. The dopants' and vacancies' sites aren't searched again in the reversed state, so it can differ in energy. Uniform reversal is a climbing elastic band on which the rows of anions along c are held in step, as is the ions' net shift along a and b. The atoms are otherwise free. A barrier is its top over the starting state. That top wasn't tested for a second unstable direction, so a lower way may lie beside it. The polarisation is half the charge that a reversal moves along c, by Berry phases. Those phases, and the images' and the reversed state's energies, are at (¼, ¼, ¼). The steepest slope is the field along c at which the band's own path would run downhill throughout. Nothing is relaxed in a field, so it only estimates the intrinsic coercive field. Real films switch by nuclei and moving walls, at lower fields. The free path holds no atoms, and its barrier depends on the cell's size. It was searched with PET-MAD, on which its way between the saddles rests. The other methods have only the saddle that is highest in the main one.", "known_errors": ["The checks against measurements give mean differences, for r²SCAN+rVV10 unless another method is named. Our marks were set beforehand. A value's is in brackets, and changes between compositions or stresses have to be within 50% of their size, with 80% going the right way.", "The polarisation by the tetragonal route, against spontaneous ones inferred from Y-doped HfO2 films: 12% off on 3 values (mark 20%). This met our marks.", "That polarisation, against √3 times the remanent one of (111) HfO2 films with Ce, Y or Zr: 2.1 times as large on 5 values (mark 20%); the changes are 46% off; 2 of 2 go the right way. This missed our marks. A remanent value counts only the part of a film that is polar and switches.", "The steepest slope of a uniform reversal's energy against its polarisation, on the route where it's least, against the coercive fields along c of (111) HfO2 films with Ce, Y or Zr: 7.7 times as large on 5 values (mark 50%). This missed our marks. Films switch by nuclei and moving walls.", "Barriers have no measured values. Other dopants weren't checked, nor the effects of vacancies or strain.", "VASP's r²SCAN+rVV10 differs by 4% on 22 barriers (of 74 meV per formula unit on average).", "In undoped crystals, on 24 barriers (of 106 meV per formula unit on average), the differences from the RPA are 5% for r²SCAN+rVV10, 7% for r²SCAN, 5% for PBEsol, 9% for LDA and 12% for HSE06.", "The free path is searched twice, the second time harder, and the lower sound one is kept. ", "Our DFT code warns that the Berry phases' mesh is coarse, but 2×2×4 k-points changed 15 polarisations by 0.3% at most.", "Another quasi-random arrangement of the dopants changed 48 uniform barriers by 11% on average, and 37 meV per formula unit at most."], "starting_state": {"r²SCAN+rVV10": {"a_b_c_A": [5.362, 5.146, 5.042], "angles_deg": [89.8, 90.1, 90.0], "volume_per_cation_site_A3": 34.78, "by_element": {"Ca": {"coordination": 5.9, "bond_A": 2.328, "bader_charge_e": 1.59}, "Hf": {"coordination": 6.5, "bond_A": 2.137, "bader_charge_e": 2.73}, "Zr": {"coordination": 6.3, "bond_A": 2.148, "bader_charge_e": 2.68}, "O": {"coordination": 3.3, "bond_A": 2.147, "bader_charge_e": -1.36}}, "mean_anion_shifts_from_fluorite_A": {"tetragonal_along_a": 0.359, "polar_along_c": 0.246, "antipolar_along_c": 0.252}, "mean_stress_in_the_plane_GPa": 7.8}, "gap_eV": {"r²SCAN+rVV10": 3.89, "HSE06": 5.03}}, "uniform_reversal": {"by the tetragonal structure": {"motion": "The threefold oxygens go back through their fluorite sites, and the same layers end polar.", "no_band_to_a_reversed_state": "In r²SCAN+rVV10 the reversed state relaxed to a structure nearer to the monoclinic phase. It ended 0.14 Å rms from the pure monoclinic phase, with 0 atoms over 0.7 Å from its sites, and 15% of the way to the tetragonal phase.", "r²SCAN+rVV10": {"tetragonal_minimum": "a distorted one, in which only 27% of the Hf and Zr that could have eight bonds keep them", "anions'_mean_travel_against_the_cations_A": 0.211, "effective_charge_of_an_anion_over_that_travel_e": -1.88, "images": {"charge_switched_uC_per_cm2": [0.0, 5.3, 11.0, 17.1, 23.4, 30.6, 35.5], "energy_meV_per_formula_unit": [0.0, 6.4, 19.1, 28.0, 30.2, 26.9, 21.3], "largest_force_left_eV_per_A": 0.04}}, "top": {"r²SCAN+rVV10": {"a_b_c_A": [5.362, 5.146, 5.058], "angles_deg": [90.6, 91.9, 90.0], "volume_per_cation_site_A3": 34.87, "by_element": {"Ca": {"coordination": 6.1, "bond_A": 2.361, "bader_charge_e": 1.6}, "Hf": {"coordination": 6.1, "bond_A": 2.12, "bader_charge_e": 2.72}, "Zr": {"coordination": 6.1, "bond_A": 2.14, "bader_charge_e": 2.69}, "O": {"coordination": 3.1, "bond_A": 2.136, "bader_charge_e": -1.36}}, "mean_anion_shifts_from_fluorite_A": {"tetragonal_along_a": 0.337, "polar_along_c": 0.106, "antipolar_along_c": 0.136}, "mean_stress_in_the_plane_GPa": 6.9}, "gap_eV": {"r²SCAN+rVV10": 4.26, "HSE06": 5.39}}}, "with the layers changing roles": {"motion": "The spacer layers turn polar as the polar ones turn into spacers. Halfway is the Pbcn structure, or the tetragonal one where the antipolar shift vanishes.", "barrier_meV_per_formula_unit": {"r²SCAN+rVV10": 33.0, "r²SCAN": 27.1, "PBEsol": 31.7}, "another_way": "In r²SCAN+rVV10 this band keeps an antipolar shift halfway, as the Pbcn structure does. A second band to the same state, begun by the tetragonal structure, has a barrier of 33.0 meV per formula unit.", "polarisation_uC_per_cm2": {"r²SCAN+rVV10": 38.5, "r²SCAN": 35.5, "PBEsol": 38.8, "LDA": 42.5}, "steepest_slope_as_a_field_there_and_back_MV_per_cm": {"r²SCAN+rVV10": [10.2, 9.8], "r²SCAN": [11.6, 12.9], "PBEsol": [12.2, 13.1], "LDA": [11.1, 11.3]}, "reversed_state's_energy_meV_per_formula_unit": {"r²SCAN+rVV10": 29.4, "r²SCAN": 26.7, "PBEsol": 30.0, "LDA": 34.2}, "antipolar_shift_near_halfway_A": {"r²SCAN+rVV10": 0.23, "r²SCAN": 0.24, "PBEsol": 0.25, "LDA": 0.22}, "r²SCAN+rVV10": {"note": "A structure on the way lies below both polar states, so they're only metastable against it.", "anions'_mean_travel_against_the_cations_A": 0.456, "effective_charge_of_an_anion_over_that_travel_e": -1.89, "images": {"charge_switched_uC_per_cm2": [0.0, 2.3, 5.4, 9.5, 15.0, 22.8, 30.6, 38.0, 45.1, 52.4, 61.2, 70.4, 77.0], "energy_meV_per_formula_unit": [0.0, 1.6, 7.0, 14.7, 21.1, 21.9, 14.1, -0.6, -3.6, 12.6, 26.9, 33.0, 29.4], "largest_force_left_eV_per_A": 0.07}}, "top": {"r²SCAN+rVV10": {"a_b_c_A": [5.362, 5.146, 5.064], "angles_deg": [90.6, 92.6, 90.0], "volume_per_cation_site_A3": 34.9, "by_element": {"Ca": {"coordination": 5.9, "bond_A": 2.315, "bader_charge_e": 1.59}, "Hf": {"coordination": 6.1, "bond_A": 2.113, "bader_charge_e": 2.72}, "Zr": {"coordination": 6.2, "bond_A": 2.135, "bader_charge_e": 2.69}, "O": {"coordination": 3.2, "bond_A": 2.132, "bader_charge_e": -1.36}}, "mean_anion_shifts_from_fluorite_A": {"tetragonal_along_a": 0.378, "polar_along_c": -0.172, "antipolar_along_c": 0.259}, "mean_stress_in_the_plane_GPa": 4.6}, "gap_eV": {"r²SCAN+rVV10": 3.96, "HSE06": 5.08}}}, "across the cation planes": {"motion": "The threefold oxygens go on through a plane of cations, by the Pbcm structure. That moves charge the opposite way to the other two routes.", "barrier_meV_per_formula_unit": {"r²SCAN+rVV10": 144.7, "r²SCAN": 158.7, "PBEsol": 144.2, "LDA": 137.2, "HSE06": 174.4}, "polarisation_uC_per_cm2": {"r²SCAN+rVV10": 66.1, "r²SCAN": 67.9, "PBEsol": 65.8, "LDA": 64.5}, "steepest_slope_as_a_field_there_and_back_MV_per_cm": {"r²SCAN+rVV10": [17.4, 17.3], "r²SCAN": [18.2, 18.2], "PBEsol": [17.4, 17.3], "LDA": [17.3, 17.3]}, "reversed_state's_energy_meV_per_formula_unit": {"r²SCAN+rVV10": 1.4, "r²SCAN": 1.3, "PBEsol": 1.1, "LDA": 0.9}, "r²SCAN+rVV10": {"anions'_mean_travel_against_the_cations_A": 0.725, "effective_charge_of_an_anion_over_that_travel_e": -2.04, "images": {"charge_switched_uC_per_cm2": [0.0, 7.8, 18.2, 31.3, 47.8, 66.2, 84.7, 101.0, 114.1, 124.4, 132.1], "energy_meV_per_formula_unit": [0.0, 8.3, 40.6, 87.9, 128.5, 144.7, 128.3, 87.5, 40.0, 9.2, 1.4], "largest_force_left_eV_per_A": 0.05}}, "top": {"r²SCAN+rVV10": {"a_b_c_A": [5.362, 5.146, 4.909], "angles_deg": [90.1, 89.7, 90.0], "volume_per_cation_site_A3": 33.86, "by_element": {"Ca": {"coordination": 5.4, "bond_A": 2.321, "bader_charge_e": 1.59}, "Hf": {"coordination": 6.3, "bond_A": 2.136, "bader_charge_e": 2.72}, "Zr": {"coordination": 6.2, "bond_A": 2.148, "bader_charge_e": 2.67}, "O": {"coordination": 3.2, "bond_A": 2.138, "bader_charge_e": -1.35}}, "mean_anion_shifts_from_fluorite_A": {"tetragonal_along_a": 0.337, "polar_along_c": 0.593, "antipolar_along_c": 0.593}, "mean_stress_in_the_plane_GPa": 8.2}, "gap_eV": {"r²SCAN+rVV10": 3.72, "HSE06": 4.85}}}}, "easiest_uniform_route": {"r²SCAN+rVV10": "with the layers changing roles", "LDA": "with the layers changing roles"}, "lowest_free_path_found": {"search": "PET-MAD relaxed 8 paths, towards 2 reversed states. The one that was kept, by its r²SCAN+rVV10 top, began as the route with the layers changing roles, taken as a moving front. It has 2 high summits in PET-MAD, of which r²SCAN+rVV10 refined 1.", "barrier_meV_per_formula_unit": {"r²SCAN+rVV10": 32.0, "r²SCAN": 26.7, "PBEsol": 30.7, "LDA": 38.4}, "note": "Its rows of oxygen are in step at its top, as at a saddle of uniform reversal, though a single atom can lead the motion there.", "PET-MAD": {"deepest_well_on_the_way_under_both_polar_states_meV_per_formula_unit": 24}, "r²SCAN+rVV10": {"barrier_eV_per_cell": 1.02, "rows_of_oxygen_at_the_top": {"under a fifth of the way": 0, "on their way": 0, "over four fifths of the way": 16}}, "top": {"r²SCAN+rVV10": {"a_b_c_A": [5.362, 5.146, 5.064], "angles_deg": [90.6, 92.5, 90.0], "volume_per_cation_site_A3": 34.9, "by_element": {"Ca": {"coordination": 5.9, "bond_A": 2.321, "bader_charge_e": 1.59}, "Hf": {"coordination": 6.1, "bond_A": 2.114, "bader_charge_e": 2.72}, "Zr": {"coordination": 6.2, "bond_A": 2.135, "bader_charge_e": 2.68}, "O": {"coordination": 3.2, "bond_A": 2.133, "bader_charge_e": -1.36}}, "mean_anion_shifts_from_fluorite_A": {"tetragonal_along_a": 0.376, "polar_along_c": -0.174, "antipolar_along_c": 0.258}, "mean_stress_in_the_plane_GPa": 4.8}, "gap_eV": {"r²SCAN+rVV10": 3.98, "HSE06": 5.1}}}, "changes": {"from": "Hf0.5Zr0.5O2 with Ca on 6.25% of the cation sites and compensating vacancies on 3.12% of the O sites, as a (001) film at 0% biaxial strain", "the barrier to uniform reversal with the layers changing roles, in meV per formula unit": "Not compared, as the two cases' bands pass by different structures halfway.", "the barrier to uniform reversal across the cation planes, in meV per formula unit": {"r²SCAN+rVV10": 0.2, "r²SCAN": 5.2, "PBEsol": -0.4, "LDA": -6.6, "HSE06": 6.1, "methods_agree_on_the_sign": "no"}, "the barrier on the lowest free path found, in meV per formula unit": {"r²SCAN+rVV10": 0.8, "r²SCAN": -3.8, "PBEsol": 2.5, "LDA": 7.6, "methods_agree_on_the_sign": "no", "note": "The other case's record lists a doubt on this. The two paths lead to different reversed states, by different routes, which the methods can rank differently. The two paths differ in kind, as only one has its rows in step at its top."}, "the polarisation that reverses across the cation planes, in μC/cm²": {"r²SCAN+rVV10": 2.0, "r²SCAN": 2.9, "PBEsol": 1.9, "LDA": 0.2, "methods_agree_on_the_sign": "too close to tell"}}, "r²SCAN+rVV10_structure_at_the_top_with_the_layers_changing_roles": {"cell_A": [[10.724, 0.0, 0.0], [0.0, 10.292, 0.0], [-0.451, -0.108, 10.118]], "fractional_positions": {"Ca": "0.0152 0.9931 0.0297; 0.2342 0.4959 0.2747", "Hf": "0.0194 0.0166 0.5133; 0.9925 0.2645 0.7834; 0.0248 0.4893 0.5254; 0.9890 0.7613 0.2854; 0.2687 0.2645 0.5295; 0.2627 0.7468 0.5161; 0.4871 0.2535 0.2876; 0.4887 0.2691 0.7892; 0.5111 0.5169 0.0169; 0.5167 0.4949 0.5329; 0.4863 0.7645 0.2889; 0.7212 0.0000 0.7695; 0.7701 0.2381 0.0174; 0.7727 0.2631 0.5316; 0.7587 0.7492 0.0384", "Zr": "0.9789 0.2665 0.2742; 0.0175 0.5053 0.0246; 0.9952 0.7443 0.7543; 0.2369 0.9915 0.2834; 0.2283 0.9850 0.7722; 0.2472 0.2231 0.9957; 0.2368 0.4951 0.7903; 0.2644 0.7635 0.0355; 0.5163 0.0012 0.0374; 0.5101 0.0114 0.5219; 0.4795 0.7643 0.7764; 0.7414 0.9916 0.2842; 0.7245 0.4928 0.2827; 0.7410 0.4961 0.7891; 0.7610 0.7476 0.5225", "O": "0.1855 0.0950 0.1186; 0.0747 0.1022 0.3485; 0.1868 0.1027 0.6021; 0.1025 0.1207 0.8684; 0.0897 0.3681 0.1512; 0.1318 0.3562 0.4130; 0.1163 0.3627 0.6593; 0.1371 0.3644 0.9055; 0.1833 0.5945 0.0780; 0.0768 0.6131 0.3758; 0.1741 0.6111 0.6238; 0.0651 0.5835 0.8429; 0.1246 0.8430 0.1656; 0.1394 0.8709 0.4131; 0.0841 0.8871 0.6543; 0.1349 0.8486 0.8944; 0.4227 0.1715 0.1077; 0.3305 0.1545 0.3658; 0.4382 0.1670 0.6123; 0.3375 0.1465 0.8441; 0.3948 0.3873 0.4072; 0.3629 0.3971 0.6639; 0.3829 0.3874 0.9254; 0.4286 0.6594 0.1185; 0.3320 0.6685 0.3579; 0.4297 0.6516 0.6101; 0.3355 0.6499 0.8679; 0.3691 0.9015 0.1589; 0.3899 0.8965 0.4100; 0.3388 0.8755 0.6568; 0.3917 0.8953 0.9066; 0.6725 0.1077 0.1218; 0.5775 0.0967 0.3550; 0.6831 0.1062 0.6049; 0.5862 0.1163 0.8704; 0.5480 0.4013 0.1739; 0.6399 0.3571 0.4091; 0.6132 0.3677 0.6644; 0.6380 0.3725 0.9161; 0.6752 0.5987 0.1105; 0.5776 0.6081 0.3764; 0.6827 0.5988 0.6170; 0.5850 0.6134 0.8591; 0.6095 0.8632 0.1583; 0.6405 0.8679 0.4099; 0.5862 0.8833 0.6602; 0.6552 0.8758 0.9135; 0.9194 0.1600 0.1154; 0.8286 0.1511 0.3729; 0.9351 0.1602 0.6146; 0.8429 0.1309 0.8607; 0.8209 0.3760 0.1599; 0.8851 0.3995 0.4072; 0.8649 0.3945 0.6609; 0.8869 0.3826 0.9090; 0.9294 0.6526 0.1181; 0.8173 0.6608 0.3495; 0.9276 0.6510 0.5924; 0.8352 0.6655 0.8710; 0.8553 0.8858 0.1515; 0.8902 0.8921 0.4144; 0.8391 0.8668 0.6926"}}, "notes_on_the_results": {"doubts": ["The structure found as the top of the route with the layers changing roles lies no higher than an end of its path in HSE06 (26.2 meV per formula unit), so it's no top there, and isn't given as a barrier.", "The structure found as the free path's top lies no higher than an end of its path in HSE06 (25.6 meV per formula unit), so it's no top there, and isn't given as a barrier."]}, "run_times": ["tighter r²SCAN+rVV10 relaxations of the phases in our DFT code, 6 runs (94 atoms): 52 to 196 s each on 8 vCPUs (AMD EPYC 9755, Intel Xeon).", "one route's r²SCAN+rVV10 relaxations and elastic bands in our DFT code, with starts and steps from PET-MAD, 4 runs (94 atoms): 755 to 1,529 s each on 8 vCPUs (AMD EPYC 9755).", "a search for paths with PET-MAD, and its r²SCAN+rVV10 saddles in our DFT code, 2 runs (94 atoms): 825 to 1,188 s each on 16 vCPUs (AMD EPYC 9755, Intel Xeon 6975P-C).", "r²SCAN+rVV10 single points in our DFT code, with a search for lower electronic states and Bader charges (94 atoms): 2,366 s on 8 vCPUs (AMD EPYC 9755).", "the phases, bands and saddle relaxed again in r²SCAN, in our DFT code, with steps from PET-MAD (94 atoms): 1,494 s on 8 vCPUs (AMD EPYC 9755).", "tighter r²SCAN relaxations of the phases in our DFT code (94 atoms): 315 s on 8 vCPUs (AMD EPYC 9755).", "r²SCAN single points in our DFT code, with a search for lower electronic states (94 atoms): 757 s on 8 vCPUs (AMD EPYC 9755).", "the phases, bands and saddle relaxed again in PBEsol, in our DFT code, with steps from PET-MAD (94 atoms): 1,240 s on 8 vCPUs (AMD EPYC 9755).", "tighter PBEsol relaxations of the phases in our DFT code (94 atoms): 244 s on 8 vCPUs (AMD EPYC 9755).", "PBEsol single points in our DFT code, with a search for lower electronic states (94 atoms): 220 s on 8 vCPUs (AMD EPYC 9755).", "the phases, bands and saddle relaxed again in LDA, in our DFT code, with steps from PET-MAD (94 atoms): 1,107 s on 8 vCPUs (AMD EPYC 9755).", "tighter LDA relaxations of the phases in our DFT code (94 atoms): 198 s on 8 vCPUs (AMD EPYC 9755).", "LDA single points in our DFT code, with a search for lower electronic states (94 atoms): 166 s on 8 vCPUs (AMD EPYC 9755).", "HSE06 single points in our DFT code, with a search for lower electronic states, 2 runs (94 atoms): 14 to 73 s each on one H100.", "r²SCAN+rVV10 single points in our DFT code, with a search for lower electronic states and Berry phases (94 atoms): 2,451 s on 8 vCPUs (AMD EPYC 9755).", "r²SCAN single points in our DFT code, with a search for lower electronic states and Berry phases (94 atoms): 1,777 s on 8 vCPUs (AMD EPYC 9755).", "PBEsol single points in our DFT code, with a search for lower electronic states and Berry phases (94 atoms): 415 s on 8 vCPUs (AMD EPYC 9755).", "LDA single points in our DFT code, with a search for lower electronic states and Berry phases (94 atoms): 408 s on 8 vCPUs (AMD EPYC 9755).", "r²SCAN+rVV10 single points in our DFT code, with a search for lower electronic states (94 atoms): 170 s on 8 vCPUs (AMD EPYC 9755)."]}